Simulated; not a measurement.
{"formula": "UHfS4", "space_group": "Imma", "property": "orbital make-up of the electronic states", "method": {"name": "r²SCAN+rVV10, with Löwdin's projections of the states", "program": "our DFT code", "known_error": "In our tests on 61 crystals, our DFT code and VASP agreed within 0.05 eV on a centre and 1 point on a share nine times in ten, but another choice of orbitals often changes a share by 10 to 60% of itself, and typically moves a centre by 0.1 eV, or by 0.3 for an early metal's d and 0.7 for a metal's p."}, "notes": ["Our DFT code projects the states on free atoms' orbitals, made orthogonal by Löwdin's method, and our own script averages over energy, so counts and shares are approximate.", "A shell's centre is the mean energy of the middle 80% of its filled states, over all its element's atoms, and its marks are the means around their 10% and 90% points. Its count includes its share of the bonds, so a formally empty shell has one too.", "Energies are from the Fermi level, and states are counted down to −12 eV, or −17 for U 6d, Hf 5d and S 3p. A shell may have gaps between its marks, so its centre is a mean and needn't be a level. Weight in a distant band can pull a mark far out, and the centre too.", "In reality the 5f states of U are much changed by spin–orbit coupling and by correlation, which are left out, so their figures are only a rough guide.", "Densities of states are of both spins, and are converged to about 5%, except beside narrow peaks and in dips. Those at the Fermi level are averaged over about 0.1 eV, so beside a steep edge they take in its tail.", "The rest of the states lies in shells that aren't named, such as most elements' outer s, or in no orbital, as between the atoms. Most metals' empty p shells aren't projected on, so their neighbours' counts and shares take in part of that weight.", "The d shell of U is wide enough to take in part of the neighbours' states, so its weight in the filled states and at the Fermi level can be too high.", "These states are calculated without spin–orbit coupling, which would split Hf 5d.", "The remaining notes are on the crystal's structure and ground state.", "A partly filled 5f shell has several states in r²SCAN, and a calculation can end in one that is up to 0.1 eV per atom above the lowest, with another gap and another ranking of the magnetic orders.", "The ground state's moments on uranium are the spins alone, without the orbital moments that spin–orbit coupling brings. The real moments on uranium, and their order, may be quite different, or they may vanish.", "r²SCAN puts the filled 5f levels of uranium too high and the empty ones too low, which can close a gap, and then makes its magnetic order unreliable.", "r²SCAN+rVV10 can give a metal moments that are too large, or that the real one lacks, and can choose the wrong order."], "caution": "The crystal's structure or ground state is in some doubt; see the notes after the results.", "structure": {"cell": {"a": 7.269, "b": 8.099, "c": 10.654}, "sites": [["U", "4a", 0, 0, 0], ["Hf", "4c", 0.25, 0.25, 0.25], ["S", "8h", 0, 0.0293, 0.2522], ["S", "8i", 0.2457, 0.25, 0.0109]], "relaxed_in": "r²SCAN+rVV10", "starting_structure": "a calculated one from the Alexandria database"}, "values": {"filled_shells": {"U 6d": {"electrons_per_atom": 2.3, "centre_eV": null, "lower_mark_eV": null, "upper_mark_eV": -2.6}, "U 5f": {"electrons_per_atom": 2.9, "centre_eV": -1.16, "lower_mark_eV": -3.0, "upper_mark_eV": -0.2}, "Hf 5d": {"electrons_per_atom": 2.6, "centre_eV": null, "lower_mark_eV": null, "upper_mark_eV": -2.5}, "S 3p": {"electrons_per_atom": 4.5, "centre_eV": -3.3, "lower_mark_eV": -4.8, "upper_mark_eV": -2.0}}, "states_at_the_fermi_level_per_eV_per_atom": 0.2, "mean_states_per_eV_per_atom_in_ranges_from_the_fermi_level": {"−1.5 to 0 eV": 0.22, "−0.3 to 0 eV": 0.29, "0 to 0.3 eV": 0.29, "0 to 1.5 eV": 0.79}, "shares_at_the_fermi_level_percent": {"U 5f": 63, "Hf 5d": 21, "U 6d": 7, "S 3p": 6, "the rest": 2}, "states_at_the_fermi_level_per_eV_per_atom_of_its_element": {"U 6d": 0.088, "U 5f": 0.75, "Hf 5d": 0.25, "S 3p": 0.017}}, "ground_state": {"method": "r²SCAN+rVV10", "program": "our DFT code", "energy_above_hull_meV_per_atom": 72, "magnetic_order": "ferromagnetic"}, "notes_on_the_results": {"notes": ["Part of U 6d lies far down, among the s bands, which pull its lower mark down to −13.2 eV, and can pull its centre too, which comes out at −5.37 eV, so neither is given as a value.", "Part of Hf 5d lies far down, among the s bands, which pull its lower mark down to −12.0 eV, and can pull its centre too, which comes out at −4.61 eV, so neither is given as a value.", "Within 1.5 eV of the Fermi level the density of states, per eV and atom and averaged over about 0.1 eV, is highest (2.42) at the upper end of that range. Unaveraged, it is under 0.002, as in a gap or a very light band, from about −1.53 to −0.83 eV.", "The remaining notes are on the crystal's structure and ground state.", "The ground state's bands, in r²SCAN+rVV10, touch or overlap only slightly, and that functional can close a real gap.", "Spin–orbit coupling takes the ground state's density of states at the Fermi level from 0.20 to 0.27 per eV per atom."]}, "run_times": {"this_property": ["Our DFT code, r²SCAN+rVV10 single point with density of states (12 atoms, 6×6×6 k-mesh, 11×11×11 k-mesh for the density of states, spin-polarised): 3.8 min on 16 vCPUs (Intel Xeon)."]}}